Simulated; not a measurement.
{"formula": "C13H18O2", "space_group": "P-1", "property": "orbital make-up of the electronic states", "method": {"name": "r²SCAN+rVV10, with Löwdin's projections of the states", "program": "our DFT code", "known_error": "In our tests on 61 crystals, our DFT code and VASP agreed within 0.05 eV on a centre and 1 point on a share nine times in ten, but another choice of orbitals often changes a share by 10 to 60% of itself, and typically moves a centre by 0.1 eV, or by 0.3 for an early metal's d and 0.7 for a metal's p."}, "notes": ["Our DFT code projects the states on free atoms' orbitals, made orthogonal by Löwdin's method, and our own script averages over energy, so counts and shares are approximate.", "A shell's centre is the mean energy of the middle 80% of its filled states, over all its element's atoms, and its marks are the means around their 10% and 90% points. Its count includes its share of the bonds, so a formally empty shell has one too.", "What a shell has below the lowest energy that is counted, as in the 2s bands of N, O and F, is left out, so its count can be short.", "Energies are from the valence-band top, and states are counted down to −12 eV. A shell may have gaps between its marks, so its centre is a mean and needn't be a level. Weight in a distant band can pull a mark far out, and the centre too.", "The shares of the highest filled and the lowest empty state are means over any states that are degenerate with them. Those within 0.3 eV can differ, since a flatter band nearby can outweigh that state.", "The rest of the states lies in shells that aren't named, such as most elements' outer s, or in no orbital, as between the atoms.", "The remaining notes are on the crystal's structure and ground state.", "In a crystal of molecules, the gap in r²SCAN+rVV10 was typically 35 to 45% narrower than by G₀W₀ in our tests."], "values": {"filled_shells": {"C 2p": {"electrons_per_atom": 2.9, "centre_eV": -4.07, "lower_mark_eV": -8.2, "upper_mark_eV": -1.0}, "H 1s": {"electrons_per_atom": 0.7, "centre_eV": -4.48, "lower_mark_eV": -9.3, "upper_mark_eV": -1.6}, "O 2p": {"electrons_per_atom": 4.5, "centre_eV": -3.29, "lower_mark_eV": -8.1, "upper_mark_eV": -0.4}}, "shares_within_0.3_eV_of_the_valence_band_top_percent": {"C 2p": 68, "O 2p": 22, "H 1s": 8, "the rest": 1}, "shares_within_0.3_eV_of_the_conduction_band_bottom_percent": {"C 2p": 65, "H 1s": 20, "O 2p": 4, "the rest": 11}, "shares_of_the_highest_filled_state_percent": {"C 2p": 76, "O 2p": 12, "H 1s": 11, "the rest": 1}, "shares_of_the_lowest_empty_state_percent": {"C 2p": 64, "H 1s": 22, "O 2p": 2, "the rest": 12}}, "structure": {"cell": {"a": 6.549, "b": 7.253, "c": 10.939, "alpha": 94.86, "beta": 93.07, "gamma": 92.01}, "sites": [["C", "2i", 0.0229, 0.3095, 0.1449], ["C", "2i", 0.0256, 0.0028, 0.2055], ["C", "2i", 0.032, 0.2284, 0.4699], ["C", "2i", 0.061, 0.5161, 0.174], ["C", "2i", 0.0998, 0.1999, 0.2502], ["C", "2i", 0.1836, 0.9707, 0.8549], ["C", "2i", 0.1955, 0.77, 0.8843], ["C", "2i", 0.2526, 0.194, 0.5034], ["C", "2i", 0.2909, 0.5553, 0.2011], ["C", "2i", 0.3248, 0.2378, 0.2852], ["C", "2i", 0.3318, 0.1018, 0.8744], ["C", "2i", 0.3739, 0.447, 0.3057], ["C", "2i", 0.3857, 0.1369, 0.3974], ["H", "2i", 0.0217, 0.4359, 0.7457], ["H", "2i", 0.0051, 0.5916, 0.0973], ["H", "2i", 0.0242, 0.9078, 0.2777], ["H", "2i", 0.1156, 0.264, 0.0679], ["H", "2i", 0.129, 0.9494, 0.1362], ["H", "2i", 0.2511, 0.7553, 0.9788], ["H", "2i", 0.2542, 0.0942, 0.5727], ["H", "2i", 0.3005, 0.6976, 0.8241], ["H", "2i", 0.3103, 0.2404, 0.8468], ["H", "2i", 0.3233, 0.7031, 0.2252], ["H", "2i", 0.3104, 0.5041, 0.3907], ["H", "2i", 0.311, 0.3254, 0.5517], ["H", "2i", 0.3711, 0.5172, 0.1174], ["H", "2i", 0.367, -0.0127, 0.3746], ["H", "2i", 0.4068, 0.1807, 0.2067], ["H", "2i", 0.4796, 0.0753, 0.9175], ["H", "2i", 0.4532, 0.8319, 0.5744], ["H", "2i", 0.4595, 0.5321, 0.6816], ["O", "2i", 0.026, 0.7436, 0.646], ["O", "2i", 0.0957, 0.7572, 0.4535]], "relaxed_in": "r²SCAN+rVV10", "starting_structure": "a measured one from the Crystallography Open Database"}, "ground_state": {"method": "r²SCAN+rVV10", "program": "our DFT code", "energy_above_hull_meV_per_atom": 122, "magnetic_order": "none"}, "notes_on_the_results": {"notes": ["The remaining notes are on the crystal's structure and ground state.", "Its volume ends 7% smaller than in the measured structure from which it began. The calculation leaves out thermal and zero-point expansion."]}, "run_times": {"this_property": ["Our DFT code, r²SCAN+rVV10 single point with density of states (66 atoms, 48 k-points, 360-point k-mesh for the density of states): 1.9 min on 16 vCPUs (AMD EPYC)."]}}